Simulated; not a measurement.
{"formula": "Cs2Sn3Sb2S10", "space_group": "P2_1/c", "property": "lattice thermal conductivity", "of": {"temperature_K": 600}, "method": {"name": "the phonons' Boltzmann equation with three-phonon, four-phonon and isotope scattering, and wave-like tunnelling between branches, on forces from r²SCAN+rVV10", "program": "The DFT code, phono3py 4.13 and FourPhonon 1.3, with our own scripts for the force constants", "known_error": "In our tests near 300 K, some in PBEsol, crystals that were too anharmonic for this method or had imaginary modes came out at 0.3 to 4 times the measured value."}, "notes": ["The crystal is taken as perfectly ordered, and any mixing of its elements on one kind of site, as in a solid solution, would usually lower the conductivity, and greatly if their masses differ widely.", "An element's sites are numbered in the order in which the structure lists them.", "Wavevectors q are in the reciprocal axes of the conventional cell.", "The values leave out spin–orbit coupling.", "The remaining notes are on the crystal's structure and ground state.", "The gap in r²SCAN+rVV10 is typically 20 to 30% too narrow, by our tests."], "caution": "Some of these results are doubtful; see the notes after them.", "values": {"conductivity_W_per_m_K": null}, "structure": {"cell": {"a": 7.009, "b": 13.501, "c": 12.037, "beta": 120.37}, "sites": [["Cs", "4e", 0.0345, 0.1634, 0.6514], ["Sn", "2a", 0, 0, 0], ["Sn", "4e", 0.3955, 0.0514, 0.344], ["Sb", "4e", 0.4934, 0.1461, 0.0934], ["S", "4e", 0.0038, 0.0617, 0.2037], ["S", "4e", 0.0962, 0.172, 0.958], ["S", "4e", 0.4269, 0.5271, 0.6346], ["S", "4e", 0.4292, 0.805, 0.6856], ["S", "4e", 0.4285, 0.1045, 0.5538]], "relaxed_in": "r²SCAN+rVV10", "starting_structure": "a calculated one from the Materials Project"}, "ground_state": {"method": "r²SCAN+rVV10", "program": "dft", "energy_above_hull_meV_per_atom": 0, "magnetic_order": "none"}, "notes_on_the_results": {"notes": ["The conductivity isn't settled, since at 600 K the calculated widths of its phonons are on average 9.2% of their frequencies, and we trust this perturbation theory only up to 8%. The fitted force constants give no imaginary phonon.", "The solution itself came to 0.40 W/(m K), as a mean over directions. That and the figures below may be far off, and count as no values. In our tests, crystals that were too anharmonic mostly came out at 0.4 to 0.9 times their measured conductivities, but CuI at 4 times. The force constants were fitted to the forces in 70 randomly displaced supercells, with Born charges found by perturbation theory with r²SCAN.", "By direction, the solution came to 0.33 W/(m K) along a, 0.32 along b and 0.50 along c, and its principal values are 0.32, 0.33 and 0.56. The lowest lies along b.", "The heat capacity is 1.40 MJ/(m³ K). In displacements as large as classical thermal motion's, the cubic forces are 26% of the harmonic ones. The strongest bonds set that figure, which says little of a loosely held atom. Over all the modes, most of which carry little heat, the phonons' widths are on average 9.2% of their frequencies. Four-phonon collisions make 19% of the scattering of those that carry the heat.", "Half of the heat is carried by phonons below 22 cm⁻¹, and nine tenths below 84, in a spectrum that reaches 370. Half is carried by free paths of over 9.9 nm, in modes that hold 0.46% of the heat capacity. Half is carried by phonons that are faster than 1.5 km/s, and half by those that live longer than 5.5 ps. These medians follow whichever modes still carry the heat, so more scattering can raise them.", "By frequency, in steps of 20 cm⁻¹ from zero, the shares of the heat are 41, 41, 5, 3, 3, 1, 1 and 1%, with 5% above 160. By branch, counted from the lowest at each wavevector, the first 6 carry 27, 23, 21, 4, 4 and 2%, and the other 96 together 19%.", "These are the 8 modes with the largest shares of the heat on this mesh of 175 wavevectors, each with its number of equivalent wavevectors, its frequency, speed and lifetime, and their joint share: branch 1 at q = (0, 0, 1/5), ×2, 11 cm⁻¹, 1.6 km/s, 34 ps, 3.9%; branch 1 at q = (0, 1/5, 0), ×2, 7 cm⁻¹, 1.5 km/s, 53 ps, 3.5%; branch 3 at q = (1/7, 0, 0), ×2, 24 cm⁻¹, 3.0 km/s, 7.7 ps, 3.1%; branch 3 at q = (0, 1/5, 0), ×2, 12 cm⁻¹, 2.4 km/s, 18 ps, 3.1%; branch 2 at q = (0, 1/5, 1/5), ×4, 15 cm⁻¹, 1.7 km/s, 12 ps, 2.5%; branch 3 at q = (0, 1/5, 1/5), ×4, 24 cm⁻¹, 2.6 km/s, 5.1 ps, 2.4%; branch 3 at q = (1/7, 1/5, −1/5), ×4, 22 cm⁻¹, 2.3 km/s, 6.2 ps, 2.4%; branch 3 at q = (1/7, 0, −1/5), ×2, 18 cm⁻¹, 2.3 km/s, 9.2 ps, 2.3%. The modes nearest Γ also stand for the longer waves that the mesh misses, so their shares, and those of the lowest frequencies, depend on the mesh. The four-phonon rates are sampled at random, so the lifetime and share of a mode that is scattered mostly that way can be far off.", "It would be 14% higher without four-phonon scattering, the same with one isotope of each element, and the same by relaxation times. Tunnelling between modes gives 46% of it, or 0.18 W/(m K), which is left out of the shares of the heat above. Our own correction for the longest sound waves, which phono3py's mesh samples poorly, gives 10% of the conductivity. In grains of 100 nm, whose walls scatter every phonon, it is 0.37 W/(m K), or 92% as much. That includes 0.18 W/(m K) of tunnelling, which was calculated again with the walls' scattering added to the modes' widths. Of the heat in those grains, tunnelling aside, half is carried below 24 cm⁻¹ and nine tenths below 91, and the lowest three branches carry 67%. With tunnelling, the conductivity within such a grain is 0.30 W/(m K) along a, 0.28 along b and 0.47 along c. Tunnelling isn't calculated again for the mean values without four-phonon scattering and with one isotope of each element, but is held at 0.18 W/(m K).", "By the fitted force constants, the lowest optical mode at Γ is 25 cm⁻¹, with 39% of its kinetic energy on Sn (25% on Sn2 and 14% on Sn1), 26% on S, 19% on Sb and 15% on Cs; and the lowest mode of the waves that double the cell, at q = (0, 1/2, 0), is 17 cm⁻¹, with 33% of its kinetic energy on Sn (22% on Sn2 and 11% on Sn1), 26% on S, 21% on Cs and 20% on Sb. Under 40 cm⁻¹ the fit can be off by tens of cm⁻¹, and can hide a weak instability. A mode can be low because its atoms are heavy, so these shares needn't show which atom is held most loosely.", "At 600 K its phonons are strongly damped. Heat then also shifts their frequencies, which is left out, and can change the value by a third or more.", "A separate calculation of its harmonic spectrum, by frozen waves, found no imaginary mode at its own wavevectors."]}, "run_times": {"this_property": ["Drawing of randomly displaced supercells: 3 s on 4 vCPUs (Intel Xeon).", "r²SCAN+rVV10 single point, 74 runs: from 15 s (102 atoms, 3 k-points) to 97 s (170 atoms, 2 k-points) on 16 vCPUs, summing to 43 min.", "r²SCAN DFPT permittivity and Born charges with their ground state (34 atoms, 20 k-points, further k-points of its own for the field's response): 93 s on 16 vCPUs (Intel Xeon).", "phono3py and FourPhonon, phonon Boltzmann transport with three-phonon scattering and randomly sampled four-phonon processes, after a fit of force constants to given forces (34 atoms, 175 three-phonon q-points): 9.6 min on 16 vCPUs (Intel Xeon).", "Together these used 14 vCPU-hours."]}}